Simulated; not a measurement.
{"formula": "Hf3Co2Ir", "space_group": "Cmmm", "property": "Bader charges", "method": {"name": "r²SCAN, with Bader's analysis of the density", "program": "our DFT code", "known_error": "In our tests on over 100 crystals, our DFT code's and VASP's mean charges of an element differed by 0.01 e in the median, and by about 0.3 e at most, in perchlorates, where our DFT code's match a calculation with all the electrons."}, "notes": ["Sites are numbered by element in the order of the structure's list, and are given only where an element's atoms differ by 0.05 e or more.", "A Bader charge is not an oxidation state: in a salt it's usually smaller, and in an alloy it also counts how the atoms share the space.", "Our own script averages the atoms' charges, and gives any maximum of the density on a bond between two like atoms of a non-metal or metalloid to those atoms.", "Electrons between the atoms, as in an electride, count as an atom's unless the density has a maximum there.", "The values leave out spin–orbit coupling.", "The remaining notes are on the crystal's structure and ground state.", "r²SCAN can give a metal moments that are too large, or that the real one lacks, and can choose the wrong order."], "values": {"mean_charges_e": {"Hf": 1.51, "Co": -1.17, "Ir": -2.18}, "charges_of_unlike_sites_e": {"Hf1": 1.59, "Hf2": 1.47}, "mean_basin_volumes_Å3": {"Hf": 13.5, "Co": 17.3, "Ir": 23.9}}, "structure": {"cell": {"a": 4.524, "b": 13.581, "c": 3.226}, "sites": [["Hf", "2a", 0, 0, 0], ["Hf", "4i", 0, 0.3297, 0], ["Co", "4j", 0, 0.1657, 0.5], ["Ir", "2c", 0.5, 0, 0.5]], "relaxed_in": "r²SCAN", "starting_structure": "a calculated one from the Alexandria database"}, "ground_state": {"method": "r²SCAN", "program": "our DFT code", "energy_above_hull_meV_per_atom": 0, "magnetic_order": "ferromagnetic"}, "run_times": {"this_property": ["Our DFT code, r²SCAN single point with Bader charges (6 atoms, 864 k-points, spin-polarised): 92 s on 4 vCPUs (AMD EPYC)."]}}